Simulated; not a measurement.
{"formula": "CaB4O7", "space_group": "Pmn2_1", "property": "point defect", "of": {"defect": "Cr on Ca's site"}, "method": {"name": "r²SCAN supercell at one k-point, searched from several starting structures in PBEsol, corrected for its size, and set against HSE06's band edges", "program": "VASP 6.6.1, with our DFT code for the band edges and the permittivity, and pydefect 0.10.1 for the correction", "known_error": "Twenty-nine levels of Ti to Cu, nearly all in tetrahedral semiconductors, were 0.2 eV from measured ones on average, but both in gaps of over 3.5 eV were 0.8 too high; formation energies were 0.5 eV off for Schottky and Frenkel pairs, nearly all in halides, and a like calculation of neutral oxygen vacancies was 0.8 eV off."}, "notes": ["Charges from +4 to −2 were calculated, in a supercell of 120 atoms whose images lie 9.5 Å apart. There, at one mean-value k-point, away from Γ, VASP relaxed 41 defect structures with PBEsol, and then, with r²SCAN, the best at each charge that the defect held. A relaxation stops, often at its first step in the second functional, once it is predicted to gain under 4 meV more in the first or 8 meV in the second, and that gain is counted. One that runs out of steps may have up to 50 meV left. The size correction (after Kumagai and Oba) uses a static permittivity of 9.9 to 13.5 by axis.", "Only the nearest neighbours are listed, so longer bonds may be left out.", "The remaining notes are on the crystal's structure and ground state.", "A real form can lie above another if it is made at high pressure or temperature. DFT can also misrank two forms, as r²SCAN puts rutile above anatase, and hcp Co above bcc.", "The gap in r²SCAN is typically 20 to 30% too narrow, by our tests."], "caution": "Some of these results are doubtful; see the notes after them.", "structure": {"cell": {"a": 10.583, "b": 4.367, "c": 4.192}, "sites": [["Ca", "2a", 0, 0.1955, 0], ["B", "4b", 0.1206, 0.6731, 0.4933], ["B", "4b", 0.2493, 0.8218, 0.0164], ["O", "2a", 0, 0.7831, 0.6033], ["O", "4b", 0.1336, 0.7229, 0.1529], ["O", "4b", 0.1378, 0.3522, 0.5704], ["O", "4b", 0.2251, 0.8629, 0.6571]], "relaxed_in": "r²SCAN", "starting_structure": "a calculated one from the Materials Project"}, "values": {"stable_charges": null, "transition_levels": null, "formation_energy_with_fermi_level_at_valence_band_top_eV": null, "formation_energy_with_fermi_level_in_mid_gap_eV": null}, "ground_state": {"method": "r²SCAN", "program": "our DFT code", "energy_above_hull_meV_per_atom": 6, "magnetic_order": "none"}, "notes_on_the_results": {"notes": ["The band edges are HSE06's, by our DFT code, 8.6 eV apart. Aligned by the mean electrostatic potential, HSE06's valence-band top lies 0.89 eV below r²SCAN's, and its conduction-band bottom 0.56 eV above r²SCAN's, whose gap is 7.13 eV with the supercell's settings. Unless it is said below, a deep level stays put while those edges move, so its depth changes by that edge's shift.", "The defect's levels aren't settled, since at a charge of +4 and +2 a run didn't finish or didn't settle.", "The study goes on without counting those runs of the defect, so none of the numbers below is settled. That leaves no calculated state at a charge of +4 and +2, though one there may be stable. It may lie far lower, so any formation energy below may be far too high, and any charge beyond those that were calculated is a guess. As the Fermi level rises through the gap, the defect's charge goes from +1 to 0, then −1. (+1/0) lies 2.97 eV above the valence-band top and 5.62 eV below the conduction-band bottom. (0/−1) lies 5.24 eV above the valence-band top and 3.35 eV below the conduction-band bottom.", "At a charge of +1, with three unpaired electrons and 97% of the atoms' spin on one Cr, it has 5 O at 1.89 to 2.05 Å, where Ca had 9 O at 2.42 to 2.88 Å (of which 5 O are now 3.15 to 3.72 Å away), and lies 1.2 Å off the site. At a charge of 0, with four unpaired electrons and 97% of the atoms' spin on one Cr, it has 5 O at 2.10 to 2.27 Å, where Ca had 9 O at 2.42 to 2.88 Å (of which 5 O are now 3.04 to 3.47 Å away), and lies 0.9 Å off the site. At a charge of −1, with five unpaired electrons and 98% of the atoms' spin on one Cr, it has 9 O at 2.39 to 3.01 Å, where Ca had 9 O at 2.42 to 2.88 Å.", "Formation energy, not settled: 1.66 eV with the Fermi level in mid-gap (−1.31 eV at the valence-band top and −1.69 eV at the conduction-band bottom), under the conditions of growth that favour the defect most, with chemical potentials, counted from the elements at 0 K, of −0.30 eV for Cr and −3.92 eV for Ca, in equilibrium with solid Ca₂B₆O₁₁ from the Materials Project, solid CaB₆O₁₀ from the Materials Project, solid CrB from the Materials Project and solid CrBO₃ from the Materials Project. Where the energy is below zero, the defect would form until it had moved the Fermi level. These energies put the crystal 2 meV per atom above its competing phases of other formulas, which is within the functional's error, so it is taken as level with them, which narrows the chemical potentials' range or fixes them.", "At a charge of −1 the defect can capture a hole from the valence-band top, which frees 5.24 eV. Its luminescence isn't settled, since its levels aren't, so these numbers are only for information. The atoms then move, by 6.9 amu^½ Å in mass-weighted distance, and give 1.29 eV to phonons, so the emission peaks at 3.95 eV. Of that relaxation, 0.48 eV is the correction for the cell's size, mostly for the ions' polarisation beyond it. The motion and its forces are only those within the cell. By the forces that set off that motion, the phonons' mean energy is 74 meV, and so the Huang–Rhys factor is 17. That makes the band 0.73 eV wide at half its height in the cold, and 0.77 eV at 300 K. The two states' parabolas cross 3.0 eV up, which is the classical barrier to capture without light. Any error in HSE06's gap passes into these energies.", "At a charge of +4, +2 and −2 at least one starting structure didn't settle, or rearranged the whole cell, and is left out. Where Cr has a partly filled d or f shell, its levels are less sure, since r²SCAN misplaces such a shell.", "The remaining notes are on the crystal's structure and ground state.", "The crystal lies 6 meV per atom above another structure of this formula, one from the Materials Project in space group P2_1/c."]}, "run_times": {"this_property": ["Our DFT code, r²SCAN single point (24 atoms, 60 k-points): 12 s on 4 vCPUs (AMD EPYC).", "Our DFT code, HSE06 single point with band energies (24 atoms, 36 k-points, bands at 2 k-points): 41 s on 16 vCPUs (AMD EPYC).", "Our DFT code, r²SCAN single point with band energies (24 atoms, 147 k-points, bands at 4 k-points): 20 s on 4 vCPUs (AMD EPYC).", "Our DFT code, r²SCAN DFPT Γ-point phonons, permittivity and Born charges with their ground state (24 atoms, 60 k-points, further k-points of its own for the field's response): 46 s on 16 vCPUs (AMD EPYC).", "pydefect, finite-size charge corrections, 30 runs: 2 to 3 s each on 4 vCPUs, summing to 69 s.", "Its runs, timed or not, include those on the perfect crystal, and any on an element, but not those behind its hull of competing phases."]}}